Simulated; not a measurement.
{"formula": "CaIrF6", "space_group": "R-3", "property": "magnetocrystalline anisotropy and orbital moments", "method": {"name": "r²SCAN with spin–orbit coupling", "program": "dft", "known_error": "Our tests hardly cover such a crystal, and so don't give its error."}, "notes": ["These values belong to the calculated collinear order, which may well not be the real one, and another order would have others.", "With 4d and 5d ions we have set three insulators against measurements, whose sizes are uncertain by a factor of two or three. For SrRu₂O₆ and NaOsO₃ r²SCAN gave the measured easy axis, but a smaller size, by up to about five times, or fifteen with canting left out. For (NH₄)₂ReF₆, with rubidium standing in for its ammonium, it gave about twice the size that a powder's susceptibility suggests, and the other sign.", "The finest k-mesh has 432 points, with a smearing of 0.05 eV.", "The anisotropy is for 0 K, and includes the dipolar energy.", "The remaining notes are on the crystal's structure and ground state.", "With spin–orbit coupling a gap in r²SCAN is usually too narrow, so it needn't be nearer the real one than the gap without.", "The magnetic orders were compared without spin–orbit coupling, which is strong on Ir, and can change which is lowest.", "r²SCAN can choose the wrong magnetic order, or give one to a crystal that really has none."], "caution": "Some of these results are doubtful; see the notes after them.", "values": {"anisotropy_constant_MJ_per_m3": -9.36, "anisotropy_energy_meV_per_magnetic_atom": -7.0, "easy_plane_at_right_angles_to": "c", "direction_is_clear_of_the_known_error": null, "spin_magnetisation_T": 0.1}, "structure": {"cell": {"a": 5.29, "c": 14.804}, "sites": [["Ca", "3a", 0, 0, 0], ["Ir", "3b", 0, 0, 0.5], ["F", "18f", 0.0325, 0.3752, 0.2441]], "relaxed_in": "r²SCAN", "starting_structure": "a calculated one, made by putting other elements into a structure from the Materials Project or the Crystallography Open Database and relaxing it with the learned potential PET-OMat"}, "ground_state": {"method": "r²SCAN", "program": "dft", "energy_above_hull_meV_per_atom": 0, "magnetic_order": "ferromagnetic", "kind_of_order_is_decided_in_this_method": false}, "notes_on_the_results": {"notes": ["These values may be far off, even in sign, since it is an insulator whose Ir has 3 of one spin's d orbitals, and 2 of the other's, over 80% full.", "The anisotropy is from self-consistent runs with spin–orbit coupling, since second variation fails for it. In r²SCAN, without the coupling, the spin moments within atomic spheres are Ir 0.52, F 0.04 μB. Without spin–orbit coupling, and on a rough k-mesh, the gap is about 0.5 eV. With the coupling, the narrowest in the self-consistent runs is 0.35 eV.", "The spins come out lying in the plane at right angles to c. Along c they cost 6.99 meV per magnetic atom more, so K = −9.36 MJ/m³.", "No orbital moments are given, since they come from second variation, which fails for this crystal.", "The anisotropy field 2|K|/M would be 241.4 T, but no field, magnetic hardness or energy product is given as a value where μ₀M is under 0.2 T.", "The remaining notes are on the crystal's structure and ground state.", "The magnetic order is undecided, since the lowest states are too close to rank with confidence.", "The gap depends on the order: in r²SCAN and on the same k-points, another state, with opposed spins and no net moment, has a gap that is 0.09 eV wider.", "Without a U, the gap in r²SCAN of a compound with moments on an open d shell can be several times too narrow.", "Spin–orbit coupling takes the ground state's largest spin moment from 0.52 to 0.33 μB."]}, "run_times": {"this_property": ["r²SCAN single point with force-theorem magnetic anisotropy, stopped by an error (8 atoms, 5×5×5 k-mesh, spin-polarised): 7 s on 16 vCPUs (AMD EPYC).", "r²SCAN single point (8 atoms, 5×5×5 k-mesh, spin-polarised): 14 s on 4 vCPUs (AMD EPYC).", "pymatgen, Ewald sums of magnetic dipoles: 1 s on 4 vCPUs (AMD EPYC).", "r²SCAN+SOC single point, 2 runs (8 atoms, 5×5×5 k-mesh): 46 s to 3.4 min each on 4 vCPUs.", "r²SCAN+SOC single point, 2 runs (8 atoms, 432 k-points): 40 to 98 s each on 16 vCPUs (AMD EPYC).", "Together these used 56 vCPU-minutes."]}}